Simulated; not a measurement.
{"subject": "Diffusion of one Ru adatom on Ta(110) with Mg in a quarter of its top layer", "series": ["Adatoms on Ta(110) with Mg in a quarter of its top layer, in which the adatom changes", "Ru adatoms on Ta(110), with a solute in a quarter of its top layer, in which the solute changes"], "substrate": "The cell has Mg₄Ta₆₀ and one adatom, in 11.41 × 11.41 Å at 109°, and is 22.5 Å high. It was cut from the bcc crystal (a = 3.294 Å in r²SCAN+rVV10), with close-packed rows along x, and its lowest 32 atoms are held. The added element's arrangement is a chosen model, p(2×2), and wasn't compared with others, such as mixed, clustered or misfitted ones. The clean slab was relaxed in each semilocal method, also from one random shake, which found nothing lower by over 0.02 eV. No other reconstruction was tried, whatever the real face does.", "method": {"r²SCAN+rVV10": "Plane-wave PAW in the DFT code, with a cutoff of 450 eV (the middle of a smooth one), 3 × 3 k-points centred on Γ, Gaussian smearing of 0.15 eV extrapolated to zero, and a dipole correction. Spin is collinear, with a free moment. Each site and saddle is converged to 0.03 eV/Å on DFT's own forces, and each saddle's DFT curvature along its path is negative or nearly zero, unless a doubt says otherwise. Forces had an SCF tolerance of 1e-6 eV an atom, which is looser than the default. Each energy had the default, and the program's search for lower electronic states.", "PBEsol": "Converged in the same way at its own lattice constant (-0.4%), with a cutoff of 420 eV. r²SCAN+rVV10's points didn't give its barriers, so it had a search of its own, from those paths.", "RPBE": "Converged in the same way at its own lattice constant (+1.4%), with a cutoff of 420 eV. r²SCAN+rVV10's points didn't give its barriers, so it had a search of its own, from those paths.", "search": "The learned potential PET-MAD-S v1.6.0 and then PET-OMAD-S v1.0.0, corrected to this case's 73 r²SCAN+rVV10 points, proposed the structures. From 13 unlike places it found 3 sites and traced 8 paths between sites, and 2 exchanges with one surface atom, of which DFT followed the lowest if it came within about 0.6 eV of the hops. Every energy here is DFT's, but which sites a saddle joins, and the stability of each point in other directions, rest on that corrected potential.", "left_out": "The energies have no zero-point or thermal part, and no spin–orbit coupling. The cell is neutral, and the surface has no defects but those named."}, "known_errors": ["No measurement on a strained, capped, alloyed or partly covered metal was compared. Against 87 measured barriers on flat faces, mostly of metals, r²SCAN+rVV10's median error is 26% (0.08 eV), more often too high than too low, which misses our mark of 20%. Between cases that share an adatom or a substrate and differ by over 0.1 eV, it has the right order in 169 of 186 pairs, with a mean error of 47% of the mean difference. The measurements have errors too, and those of different laboratories sometimes differ severalfold. On the 67 that all three have, the median errors are 25% in r²SCAN+rVV10, 26% in PBEsol and 19% in RPBE.", "Against 26 measured adsorption energies of metal atoms, nearly all on metals, r²SCAN+rVV10's median error is 26% (0.53 eV; always guessing the measured median gives 15%), and it binds too strongly in 21. That misses our mark of 10%.", "A harder search from other starts, begun on another potential, was made for 24 random cases of this sort. It changed none of 31 barriers by over 0.03 eV, and 2 more had a value in only one of the searches. Rearranged structures are only met by chance, and it met one over 0.1 eV below the usual search's lowest in 1 of those cases. In one its lowest site was 1.6 eV (20%) higher.", "In 15 random cases on flat metals, two more layers with a finer k-mesh and more vacuum changed barriers by a mean of 0.01 eV (2% of their mean size) and at most 0.03 eV, and adsorption energies by a mean of 0.04 eV (1% or less of their mean size) and at most 0.14 eV. In 1 case the larger cell gave no barrier. In one more the two cells' lowest sites were unlike structures, 2.8 eV apart.", "In 11 random cases on flat metals, a wider cell changed barriers by a mean of 0.01 eV (3% of their mean size) and at most 0.07 eV, and adsorption energies by a mean of 0.04 eV (1% of their mean size) and at most 0.11 eV. In one more the two cells' lowest sites were unlike structures, 1.1 eV apart."], "meanings": "An adsorption energy is from the clean slab and the free atom, and is negative where the atom binds. A barrier for hopping is the highest saddle on the lowest route that was found from the adatom's lowest site to a copy of it, less that site's energy. A structure counts as rearranged, and not as a site, if an atom of the slab has left its place, or if the adatom lies over 2 Å below where it would touch the slab from above (by covalent radii). In an exchange the adatom takes a surface atom's place, and that atom becomes the adatom. Its barrier also counts from the lowest site.", "doubts": ["Some of these results are doubtful; see the notes after them."], "energies_eV": {"barrier for hopping, in the easiest direction": {"RPBE": 1.832}, "barrier for hopping, in any other direction": {"PBEsol": 1.883, "RPBE": 1.832}, "barrier for exchange with a surface atom": {"PBEsol": 0.982, "RPBE": 0.963}, "adsorption energy": {"r²SCAN+rVV10": -6.945, "PBEsol": -7.817, "RPBE": -6.462}, "energy after an exchange, from the adatom's lowest site": {"r²SCAN+rVV10": -1.679}, "adsorption energy in the rearranged structure": {"r²SCAN+rVV10": -8.386}}, "not_found": ["r²SCAN+rVV10 has no barrier for hopping in the easiest direction, as it didn't converge on a saddle at the top of the path.", "PBEsol has no barrier for hopping in the easiest direction, as it didn't converge on a saddle at the top of the path.", "r²SCAN+rVV10 has no barrier for hopping in any other direction, as it didn't converge on a saddle at the top of the path.", "r²SCAN+rVV10 has no barrier for exchange with a surface atom, as it didn't converge on a saddle at the top of the path."], "agreement_between_methods": ["The adsorption energy spans 1.355 eV among these 3 methods, or 19% of their mean size.", "They agree on the sign of each energy that more than one of them gives."], "rates_per_second": {"about": "At 25, 100, 250 and 400 °C, for crossing one copy of that saddle from the site that its barrier counts from, by transition-state theory with no tunnelling or recrossing. The prefactors haven't been checked against measurements, and an error of 0.1 eV in a barrier changes a rate 49-fold at 25 °C and 5.6-fold at 400 °C.", "hopping, in the easiest direction": {"prefactor": "6.2e12, 7.8e12, 1.1e13, 1.4e13 (assumed to be kT/h, so these rates may be tenfold off or more)", "RPBE": "6.7e-19, 1.4e-12, 2.4e-5, 2.7e-1"}, "hopping, in any other direction": {"prefactor": "6.2e12, 7.8e12, 1.1e13, 1.4e13 (assumed to be kT/h, so these rates may be tenfold off or more)", "PBEsol": "9.2e-20, 2.9e-13, 7.9e-6, 1.1e-1", "RPBE": "6.7e-19, 1.4e-12, 2.4e-5, 2.7e-1", "fastest_over_slowest": "7.3, 4.9, 3.1, 2.4"}, "exchange with a surface atom": {"prefactor": "6.2e12, 7.8e12, 1.1e13, 1.4e13 (assumed to be kT/h, so these rates may be tenfold off or more)", "PBEsol": "1.6e-4, 4.2e-1, 3.8e3, 6.2e5", "RPBE": "3.3e-4, 7.7e-1, 5.8e3, 8.7e5", "fastest_over_slowest": "2.1, 1.8, 1.5, 1.4"}}, "sites_and_saddles_in_r²SCAN+rVV10": {"lowest site": {"place": "0.3 Å from a threefold site", "nearest_neighbours_A": "2 Ta at 2.45, 1 Ta at 2.49", "height_over_the_clean_slab's_outermost_atom_A": 1.09, "most_displaced_atom_of_the_slab": "Mg, by 0.16 Å", "adatom's_Bader_charge_e": -1.25, "adatom's_Hirshfeld_moment_muB": 0.0, "change_in_the_work_function_eV": -0.11, "atoms_around_the_adatom_A": "Ru 0.00 0.00 0.00; Ta 0.57 1.61 -1.76; Ta -1.33 -1.07 -1.76; Ta 1.61 -1.14 -1.52; Mg -2.25 1.59 -0.95; Mg 3.42 1.63 -1.05; Mg -0.40 -3.77 -1.05; Ta -0.40 0.28 -3.97"}, "end of the exchange": {"energy_over_the_lowest_site_eV": -1.679, "nearest_neighbours_A": "1 Mg at 2.60, 1 Ta at 2.64, 2 Ta at 2.67, 3 Ta at 2.69", "height_over_the_clean_slab's_outermost_atom_A": -0.71, "most_displaced_atom_of_the_slab": "Mg, by 1.99 Å, with its neighbours 1 Ru at 2.60, 1 Ta at 2.99, 2 Ta at 3.10 Å", "place": "in the place of the atom that it pushed out", "adatom's_Bader_charge_e": -1.87, "adatom's_Hirshfeld_moment_muB": 0.0, "change_in_the_work_function_eV": -0.43, "atoms_around_the_adatom_A": "Ru 0.00 0.00 0.00; Mg -0.71 -1.00 2.30; Ta 0.93 1.32 -2.09; Ta -0.91 2.50 0.13; Ta 2.66 -0.02 0.13; Ta -0.97 -1.37 -2.10; Ta 0.87 -2.54 0.12; Ta -2.69 -0.02 0.12; Ta 1.91 -1.39 -2.13; Ta -1.94 1.34 -2.13; Ta 1.91 2.70 0.18; Ta -1.93 -2.73 0.19"}, "other site 1": {"energy_over_the_lowest_site_eV": 0.909, "nearest_neighbours_A": "1 Ta at 2.43, 2 Ta at 2.51", "height_over_the_clean_slab's_outermost_atom_A": 1.2, "most_displaced_atom_of_the_slab": "Mg, by 1.25 Å, with its neighbours 1 Ru at 2.66, 1 Ta at 2.96, 2 Ta at 3.05, 2 Ta at 3.06 Å", "adatom's_Bader_charge_e": -1.36, "adatom's_Hirshfeld_moment_muB": 0.0, "change_in_the_work_function_eV": -0.16, "atoms_around_the_adatom_A": "Ru 0.00 0.00 0.00; Ta 0.96 1.37 -1.77; Ta 1.05 -1.48 -1.73; Ta -1.75 0.50 -1.73; Mg -1.53 -2.16 -0.24; Ta -0.14 -0.19 -4.02"}, "rearranged structure": {"energy_over_the_lowest_site_eV": -1.44, "nearest_neighbours_A": "1 Ta at 2.60, 1 Ta at 2.63, 1 Ta at 2.64, 2 Ta at 2.67, 1 Mg at 2.88, 1 Ta at 3.09", "height_over_the_clean_slab's_outermost_atom_A": -0.73, "most_displaced_atom_of_the_slab": "Ta, by 2.91 Å, with its neighbours 1 Ta at 2.70, 1 Ta at 2.75, 2 Ta at 2.77, 1 Mg at 2.84, 1 Ta at 2.88, 1 Mg at 3.09, 1 Ta at 3.14, 1 Ta at 3.21 Å", "adatom's_Bader_charge_e": -1.52, "adatom's_Hirshfeld_moment_muB": 0.0, "change_in_the_work_function_eV": -0.42, "atoms_around_the_adatom_A": "Ru 0.00 0.00 0.00; Ta -0.85 -1.34 -2.06; Ta 1.05 1.33 -2.01; Ta -0.80 2.51 0.17; Ta -2.66 -0.01 0.19; Ta 0.91 -2.51 0.16; Mg 2.82 0.02 0.58; Ta -1.80 1.36 -2.10; Ta 2.06 -1.38 -2.04; Ta -1.83 -2.74 0.19; Ta 1.98 2.81 0.12"}}, "in_the_other_searches": {"PBEsol": {"lowest site": {"place": "0.3 Å from a threefold site", "nearest_neighbours_A": "2 Ta at 2.44, 1 Ta at 2.49", "size_of_the_adatom's_moment_muB": 0.0}}, "RPBE": {"lowest site": {"place": "0.3 Å from a threefold site", "nearest_neighbours_A": "2 Ta at 2.48, 1 Ta at 2.53", "size_of_the_adatom's_moment_muB": 0.0}, "saddle of the easiest hop": {"place": "0.4 Å from a short bridge", "nearest_neighbours_A": "1 Ta at 2.32, 1 Mg at 2.55, 1 Ta at 2.73", "size_of_the_adatom's_moment_muB": 0.0}}}, "clean_surface": {"work_function_eV": {"r²SCAN+rVV10": 4.43, "PBEsol": 4.35, "RPBE": 4.15}, "top_layer's_d_band_centre_from_the_Fermi_level_eV": {"r²SCAN+rVV10": {"Ta": 1.16}}}, "free_atom": {"moment_muB": {"r²SCAN+rVV10": 4.0, "PBEsol": 4.0, "RPBE": 4.0}}, "notes_on_the_results": {"doubts": ["The search in PBEsol ended with a site or path that DFT hadn't converged and that might change a barrier.", "The search met a structure in which the atom has gone beneath the surface, or displaced or reacted with its atoms, and which is 1.44 eV lower in r²SCAN+rVV10, 1.50 eV lower in PBEsol and 1.13 eV lower in RPBE. So any barriers are those of a metastable adatom, and the barrier to that structure, which wasn't calculated, may be lower."]}, "run_times": ["r²SCAN+rVV10 relaxation of a bulk metal in the DFT code (1 atoms): 12 s on 8 vCPUs (AMD EPYC).", "r²SCAN+rVV10 relaxation of a clean slab (64 atoms): 834 s on 16 vCPUs (AMD EPYC).", "search for sites and paths on the learned potential PET-MAD-S v1.6.0 (65 atoms): 379 s on 8 vCPUs (Intel Xeon).", "r²SCAN+rVV10 single points that steer the search in the DFT code, 11 runs (65 atoms): 208 to 1,293 s each on 16 vCPUs (AMD EPYC, Intel Xeon).", "search for sites and paths on the learned potential PET-OMAD-S v1.0.0, corrected to the DFT points so far, 22 runs (65 atoms): 182 to 1,007 s each on 8 vCPUs (AMD EPYC, Intel Xeon).", "r²SCAN+rVV10 points that settle a minimum, and its search for lower states, in the DFT code, 4 runs (65 atoms): 1,794 to 4,397 s each on 16 vCPUs (AMD EPYC, Intel Xeon).", "r²SCAN+rVV10 points that settle a saddle, and its search for lower states, in the DFT code, 7 runs (65 atoms): 786 to 13,997 s each on 16 vCPUs (AMD EPYC, AMD EPYC 9755, Intel Xeon, Intel Xeon 6975P-C).", "r²SCAN+rVV10 single point of a clean slab, with the search for lower states, in the DFT code (64 atoms): 2,179 s on 16 vCPUs (Intel Xeon).", "r²SCAN+rVV10 states of a free atom in the DFT code (1 atoms): 40 s on 8 vCPUs (AMD EPYC).", "PBEsol relaxation of a bulk metal in the DFT code (1 atoms): 8 s on 8 vCPUs (AMD EPYC).", "PBEsol relaxation of a clean slab, 2 runs (64 atoms): 61 to 2,555 s each on 16 vCPUs (Intel Xeon, Intel Xeon 6975P-C).", "PBEsol single point of a clean slab, with the search for lower states, in the DFT code (64 atoms): 708 s on 16 vCPUs (Intel Xeon 6975P-C).", "PBEsol states of a free atom in the DFT code (1 atoms): 14 s on 8 vCPUs (AMD EPYC).", "PBEsol points that settle a minimum, and its search for lower states, in the DFT code, 4 runs (65 atoms): 753 to 1,416 s each on 16 vCPUs (AMD EPYC, Intel Xeon).", "PBEsol single points that steer the search in the DFT code, 5 runs (65 atoms): 155 to 413 s each on 16 vCPUs (AMD EPYC, Intel Xeon).", "PBEsol points that settle a saddle, and its search for lower states, in the DFT code, 10 runs (65 atoms): 220 to 1,297 s each on 16 vCPUs (AMD EPYC, Intel Xeon).", "RPBE relaxation of a bulk metal in the DFT code (1 atoms): 9 s on 8 vCPUs (AMD EPYC).", "RPBE relaxation of a clean slab, 2 runs (64 atoms): 75 to 784 s each on 16 vCPUs (AMD EPYC 9755, Intel Xeon 6975P-C).", "RPBE single point of a clean slab, with the search for lower states, in the DFT code (64 atoms): 1,099 s on 16 vCPUs (Intel Xeon).", "RPBE states of a free atom in the DFT code (1 atoms): 16 s on 8 vCPUs (AMD EPYC).", "RPBE points that settle a minimum, and its search for lower states, in the DFT code, 4 runs (65 atoms): 765 to 1,002 s each on 16 vCPUs (AMD EPYC).", "search for sites and paths on the learned potential PET-OMat-S v1.0.0, corrected to the DFT points so far (65 atoms): 1,087 s on 8 vCPUs (AMD EPYC).", "RPBE single points that steer the search in the DFT code, 5 runs (65 atoms): 170 to 414 s each on 16 vCPUs (AMD EPYC, Intel Xeon).", "RPBE points that settle a saddle, and its search for lower states, in the DFT code, 3 runs (65 atoms): 753 to 974 s each on 16 vCPUs (AMD EPYC, Intel Xeon).", "RPBE points that settle a saddle, and its search for lower states, in the DFT code (65 atoms): 58 s on one H100."]}